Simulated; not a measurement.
{"material": "a (001) superlattice of anatase TiO₂ and GeO₂, with 2 and 2 planes of cations in turn, stress-free", "wanted": "its energy against competing phases", "series": ["a (001) superlattice of anatase TiO₂ and another oxide, with 2 and 2 planes of cations in turn, stress-free: that oxide changes", "a (001) superlattice of anatase TiO₂ and GeO₂, stress-free: the number of planes of each changes", "a (hkl) superlattice of anatase TiO₂ and GeO₂, with 2 and 2 planes of cations in turn, stress-free: the layers' plane changes"], "method": "Plane-wave PAW DFT in VASP 6.6.1 (a patched build, r10), at 0 K and without spin, in a neutral periodic cell, Ti₄Ge₄O₁₆. It has a cutoff of 600 eV, mostly the GW potentials, a correction for Pulay stress, and 8 k-points, moved a quarter of a step off Γ. The learned potential PET-MAD searched for distortions from 34 shaken starts, and PBEsol relaxed its lowest minimum. Each functional relaxed the atoms and the lattice itself, and went on downhill wherever a vibration at Γ was unstable, alone or with a strain, whose stiffness was taken from the learned potential. So only distortions with this cell's period were tried. Each other phase has its own search and relaxations, in a cell and on a k-mesh of its own. HSE06's energies are for the r²SCAN+rVV10 structures, as PBEsol's on a fine k-mesh plus the hybrid's change from it on a coarse one.", "definitions": "A formula unit is that of the undoped host, TiO₂, with its share of any added or missing atoms. Energies have no zero-point or thermal part, and no surfaces. A cell's framework is the bonds of the cations on Ti's sites, up to 1.3 times each one's mean length. The cell counts as its phase while it keeps most of the ideal framework's bonds, gains few others, and keeps roughly its shape, so it may be tilted, distorted, or rebuilt around a dopant. Coordinations are Hoppe's effective ones. Other compounds of these elements, which weren't tried, may lie lower.", "known_errors": ["Against measurements, where the first method is judged by marks that were set beforehand.", "The enthalpy from undoped rutile to anatase, brookite and α-PbO₂-type TiO₂, in r²SCAN+rVV10, PBEsol, the LDA and HSE06: 3 changes are off by 169%, 287%, 240% and 305% of their mean size (mark 50%); the sign is right in 0, 0, 0 and 0 of 3 (mark 100%). That misses.", "No superlattice has a check against measurements.", "No energy of splitting has a check against measurements.", "In four cases, finer k-meshes moved these energies by up to 1.5 meV per formula unit (6% of that difference), and HSE06's by up to 4 meV (1% of that one).", "The learned potential slightly favours polar forms. Of the first 135 cells that were searched again from another seed, two ended lower, by 1 and 4 meV per formula unit. "], "a_formula_unit_could_split_into": {"anatase TiO₂": 0.5, "rutile GeO₂": 0.5}, "its energy over the compounds into which it could split, in meV per formula unit": {"r²SCAN+rVV10": 183.1, "PBEsol": 134.7, "LDA": 161.6, "HSE06": 137.5, "methods_agree_on_the_sign": "yes"}, "each_phase_in_r²SCAN+rVV10": {"anatase": {"space_group": "P2_1/m", "a_b_c_A": [3.694, 3.735, 9.471], "volume_per_formula_unit_A3": 32.66, "mean_bond_A_and_coordination": {"Ge": [1.891, 6.0], "Ti": [1.94, 5.9]}, "framework's_bonds": {"ideal": 48, "lost": 0, "new": 0}, "largest_shift_from_an_ideal_site_A": 0.15, "HSE06_gap_eV": 3.79}, "anatase TiO₂": {"space_group": "I4_1/amd", "a_b_c_A": [3.775, 3.775, 9.528], "volume_per_formula_unit_A3": 33.94, "mean_bond_A_and_coordination": {"Ti": [1.945, 6.0]}, "framework's_bonds": {"ideal": 48, "lost": 0, "new": 0}, "largest_shift_from_an_ideal_site_A": 0.0, "HSE06_gap_eV": 3.69}, "rutile GeO₂": {"space_group": "P4_2/mnm", "a_b_c_A": [4.404, 4.404, 2.875], "volume_per_formula_unit_A3": 27.87, "mean_bond_A_and_coordination": {"Ge": [1.887, 6.0]}, "framework's_bonds": {"ideal": 48, "lost": 0, "new": 0}, "largest_shift_from_an_ideal_site_A": 0.0, "HSE06_gap_eV": 3.77}}, "run_times": ["a search with the learned potential PET-MAD, 3 runs (24 atoms): 45 to 123 s each on 16 vCPUs (AMD EPYC).", "PBEsol relaxation in VASP, 6 runs (24 atoms): 164 to 216 s each on 16 vCPUs (AMD EPYC, Intel Xeon).", "PBEsol forces on displaced atoms in VASP, 4 runs (24 atoms): 558 to 830 s each on 16 vCPUs (AMD EPYC).", "r²SCAN+rVV10 relaxation in VASP, 7 runs (24 atoms): 640 to 1,412 s each on 16 vCPUs (AMD EPYC, Intel Xeon).", "PBEsol permittivity and Born charges by perturbation theory in VASP, 4 runs (24 atoms): 553 to 937 s each on 16 vCPUs (AMD EPYC, Intel Xeon).", "r²SCAN+rVV10 forces on displaced atoms in VASP, 6 runs (24 atoms): 676 to 1,075 s each on 16 vCPUs (AMD EPYC).", "r²SCAN+rVV10 forces on a crystal that slides across the grid in VASP, 4 runs (24 atoms): 154 to 406 s each on 16 vCPUs (AMD EPYC, Intel Xeon).", "r²SCAN+rVV10 relaxation under constant forces in VASP (24 atoms): 637 s on 16 vCPUs (AMD EPYC).", "r²SCAN+rVV10 levels on a fine mesh in VASP (24 atoms): 467 s on 16 vCPUs (AMD EPYC).", "PBEsol relaxation under constant forces in VASP (24 atoms): 126 s on 16 vCPUs (AMD EPYC).", "PBEsol levels on a fine mesh in VASP, 4 runs (24 atoms): 126 to 354 s each on 16 vCPUs (AMD EPYC, Intel Xeon).", "LDA relaxation in VASP, 3 runs (24 atoms): 190 to 311 s each on 16 vCPUs (AMD EPYC, Intel Xeon).", "LDA forces on displaced atoms in VASP, 3 runs (24 atoms): 302 to 407 s each on 16 vCPUs (AMD EPYC).", "LDA permittivity and Born charges by perturbation theory in VASP (24 atoms): 524 s on 16 vCPUs (Intel Xeon).", "LDA relaxation under constant forces in VASP (24 atoms): 107 s on 16 vCPUs (AMD EPYC).", "LDA levels on a fine mesh in VASP (24 atoms): 222 s on 16 vCPUs (AMD EPYC).", "HSE06 single point in VASP, 3 runs (24 atoms): 485 to 665 s each on 32 vCPUs (AMD EPYC, Intel Xeon).", "dielectric-dependent hybrid single point in VASP (24 atoms): 746 s on 32 vCPUs (AMD EPYC)."]}